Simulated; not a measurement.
{"formula": "Pd3Au4Bi", "space_group": "Immm", "property": "optical response and colour of a metal", "method": {"name": "r²SCAN", "program": "dft", "known_error": "In our tests on 21 metals, its reflectance near 633 nm missed the measured one by 4 percentage points in the median, but by 19 to 28 in copper, TiN and AuAl₂, and in an earlier test by 38 in VN."}, "notes": ["The spectrum is that of independent particles, without local fields or spin–orbit coupling. The free electrons' damping isn't calculated, but taken as 0.1 eV. The transitions between bands are smeared by 0.1 eV, and their lifetimes, which would smooth peaks and dips, are left out.", "A reflectance is a flat surface's at normal incidence, and the colour is that of its mirror reflection in daylight. They and ε are means over polarisations. The film is free-standing and has that mean ε, and the sunlight is AM1.5G. The sphere is far smaller than the wavelength, and a value for a range is a mean over photon energy.", "r²SCAN puts the filled d bands of Au too high, so any transitions from them begin too low, in a true metal by some tenths of an eV.", "The lowest plasmon is taken as the first energy at which ε₁ rises through zero with an ε₂ under 2, or under 5 if that zero is sharp."], "values": {"unscreened_plasma_energy_of_free_electrons_eV": 5.41, "least_unscreened_plasma_energy_over_polarisations_eV": 4.77, "polarisation_of_plasmon_and_onset": "along a", "lowest_plasmon_eV": null, "interband_onset_eV": null, "reflectance_percent": {"450 nm": 52, "550 nm": 55, "633 nm": 60, "650 nm": 61}, "permittivity_at_633_nm": {"ε1": -6.7, "ε2": 15}, "interband_ε2": {"0.5 eV": 68, "0.75 eV": 55, "1 eV": 34, "1.25 eV": 27, "1.5 eV": 23, "2 eV": 15, "3 eV": 11, "5 eV": 6.4}, "plasmonic_quality_−ε1/ε2_at_633_nm": 0.44, "colour_CIELAB": {"L*": 80, "a*": 0, "b*": 3, "C*": 3}, "sunlight_absorbed_by_an_opaque_piece_percent": 35, "daylight_through_a_10_nm_film_percent": 28, "width_of_hyperbolic_range_eV": 0.0, "absorption_of_a_small_sphere_in_water_um2_per_um3": {"400 to 700 nm": 19, "700 to 1350 nm": 4.7}, "mean_interband_ε2_from_800_to_2500_nm": 40}, "structure": {"cell": {"a": 4.731, "b": 4.903, "c": 12.217}, "sites": [["Pd", "2a", 0, 0, 0], ["Pd", "4j", 0.5, 0, 0.3744], ["Au", "4i", 0, 0, 0.2421], ["Au", "4j", 0.5, 0, 0.1297], ["Bi", "2c", 0.5, 0.5, 0]], "relaxed_in": "r²SCAN", "starting_structure": "a calculated one from the Alexandria database"}, "ground_state": {"method": "r²SCAN", "program": "dft", "energy_above_hull_meV_per_atom": 87, "magnetic_order": "none"}, "notes_on_the_results": {"notes": ["The free electrons' plasma energy is 5.41 eV (6.0 along a, 5.4 along b and 4.8 along c). The plasmon is given for light polarised along a, where the crystal conducts best. That polarisation's ε₁ first rises through zero at 9.32 eV, but with an ε₂ of 2.7 that is too damped to count as a plasmon. With such a loss a zero counts only if its width is under a fifth of its energy, and this one's width is 9.25 eV. That polarisation has no plasmon up to 24 eV.", "For light polarised along a, the ε₂ of the transitions between bands is already over 1 at 0.3 eV, the lowest energy that is looked at, so no onset is given.", "At 633 nm, depending on the polarisation, it reflects 65% along a, 56% along b and 58% along c, a contrast of 8 points by the unrounded values.", "The absorption of a small sphere of it in water has no strong, clear peak between 0.5 and 5 eV, but rises to 73 μm² per μm³ by 5 eV. The sphere's plasmon needs ε₁ near −3.5 and a small ε₂.", "From 4.60 eV to 4.73 eV, ε₁ is negative for one polarisation and positive for another, and that is the widest of several such stretches. But to count as hyperbolic it has to be larger in size than ε₂ in both, and no such range is 0.05 eV wide. Within that stretch it comes nearest at 4.68 eV, where ε is −1.6 + 7.3i along a, −2.0 + 6.8i along b and 0.13 + 6.9i along c."]}, "run_times": {"this_property": ["r²SCAN single point with independent-particle optics (8 atoms, 480 k-points, 240-point k-mesh for the optics, 134 bands, k·p interpolation between the k-points): 3.1 min on 4 vCPUs (Intel Xeon)."]}}